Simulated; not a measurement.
{"formula": "Pd8AlSb2", "space_group": "Immm", "property": "orbital make-up of the electronic states", "method": {"name": "r²SCAN, with Löwdin's projections of the states", "program": "our DFT code", "known_error": "In our tests on 61 crystals, our DFT code and VASP agreed within 0.05 eV on a centre and 1 point on a share nine times in ten, but another choice of orbitals often changes a share by 10 to 60% of itself, and typically moves a centre by 0.1 eV, or by 0.3 for an early metal's d and 0.7 for a metal's p."}, "notes": ["Our DFT code projects the states on free atoms' orbitals, made orthogonal by Löwdin's method, and our own script averages over energy, so counts and shares are approximate.", "A shell's centre is the mean energy of the middle 80% of its filled states, over all its element's atoms, and its marks are the means around their 10% and 90% points. Its count includes its share of the bonds, so a formally empty shell has one too.", "Energies are from the Fermi level, and states are counted down to −12 eV, or −17 for Al 3p, Sb 5s and Sb 5p. A shell may have gaps between its marks, so its centre is a mean and needn't be a level. Weight in a distant band can pull a mark far out, and the centre too.", "Densities of states are of both spins, and are converged to about 5%, except beside narrow peaks and in dips. Those at the Fermi level are averaged over about 0.1 eV, so beside a steep edge they take in its tail.", "The rest of the states lies in shells that aren't named, such as most elements' outer s, or in no orbital, as between the atoms. Most metals' empty p shells aren't projected on, so their neighbours' counts and shares take in part of that weight.", "These states are calculated without spin–orbit coupling, which would split Sb 5p."], "structure": {"cell": {"a": 4.076, "b": 7.46, "c": 11.824}, "sites": [["Pd", "4g", 0, 0.3, 0], ["Pd", "4i", 0, 0, 0.1337], ["Pd", "8l", 0, 0.2363, 0.3387], ["Al", "2b", 0, 0.5, 0.5], ["Sb", "4j", 0.5, 0, 0.3161]], "relaxed_in": "r²SCAN", "starting_structure": "a calculated one from the Alexandria database"}, "values": {"filled_shells": {"Pd 4d": {"electrons_per_atom": 9.4, "centre_eV": -3.14, "lower_mark_eV": -5.2, "upper_mark_eV": -1.4}, "Al 3p": {"electrons_per_atom": 2.0, "centre_eV": -3.9, "lower_mark_eV": -6.1, "upper_mark_eV": -0.9}, "Sb 5s": {"electrons_per_atom": 1.5, "centre_eV": -10.47, "lower_mark_eV": -11.6, "upper_mark_eV": -3.0}, "Sb 5p": {"electrons_per_atom": 3.2, "centre_eV": -4.65, "lower_mark_eV": -6.4, "upper_mark_eV": -1.0}}, "states_at_the_fermi_level_per_eV_per_atom": 0.31, "mean_states_per_eV_per_atom_in_ranges_from_the_fermi_level": {"−1.5 to 0 eV": 0.6, "−0.3 to 0 eV": 0.3, "0 to 0.3 eV": 0.3, "0 to 1.5 eV": 0.36}, "shares_at_the_fermi_level_percent": {"Pd 4d": 49, "Sb 5p": 23, "Al 3p": 9, "Sb 5s": 3, "the rest": 15}, "states_at_the_fermi_level_per_eV_per_atom_of_its_element": {"Pd 4d": 0.21, "Al 3p": 0.29, "Sb 5s": 0.058, "Sb 5p": 0.39}}, "ground_state": {"method": "r²SCAN", "program": "our DFT code", "energy_above_hull_meV_per_atom": 33, "magnetic_order": "none"}, "notes_on_the_results": {"notes": ["Within 1.5 eV of the Fermi level the density of states, per eV and atom and averaged over about 0.1 eV, is highest (1.21) at the lower end of that range. Within 1.5 eV of the Fermi level it is lowest (0.28) at the upper end of that range."]}, "run_times": {"this_property": ["Our DFT code, r²SCAN single point with density of states (11 atoms, 10×10×10 k-mesh, 18×18×18 k-mesh for the density of states): 73 s on 16 vCPUs (AMD EPYC)."]}}